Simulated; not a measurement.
{"formula": "Ti5AgZn4", "space_group": "P4/mmm", "property": "magnetic ground state among collinear orders", "method": {"name": "r²SCAN", "program": "dft", "known_error": "On metals with no moment on V to Ni or in an f shell in our tests, it told rightly whether a magnet has a net moment or is an antiferromagnet in 4 of 7, gave moments to 7 of 18 that have no magnetic order, and made weak magnets' moments several times too large. Its competing phases and elements may have used any of our builds. Put on one zero, their energies agreed within 0.13 meV per atom in nine of ten, but about one magnetic run in fifty ended in another state."}, "notes": ["The moments are spins alone, and a site's is that within a sphere whose radius is about 0.4 of its atom's shortest bond.", "A label such as Ti1 counts that element's sites, in the structure's order.", "r²SCAN can give a metal moments that are too large, or that the real one lacks, and can choose the wrong order."], "caution": "Some of these results are doubtful; see the notes after them.", "values": {"magnetic_order": "antiferromagnetic", "kind_of_order_is_decided_in_this_method": false, "net_moment_μB_per_formula_unit": 0.0, "site_moments_μB": {"Ti1": [0.76, -0.76], "Ti2": [0.77, -0.77], "Ti3": [0.77, -0.77]}, "list_of_orders": [{"order": "the ground state's order (spins opposed in none of the Ti1–Ti1 pairs at 2.82 Å, all of the Ti2–Ti3 pairs at 3.85 Å and all of the Ti1–Ti2 pairs at 3.86 Å)", "energy_meV_per_magnetic_atom": -9.6}, {"order": "spins opposed in none of the Ti1–Ti1 pairs at 2.82 Å, none of the Ti2–Ti3 pairs at 3.85 Å and all of the Ti1–Ti2 pairs at 3.86 Å", "energy_meV_per_magnetic_atom": -7.3}, {"order": "spins opposed in none of the Ti1–Ti1 pairs at 2.82 Å, all of the Ti2–Ti3 pairs at 3.85 Å and none of the Ti1–Ti2 pairs at 3.86 Å", "energy_meV_per_magnetic_atom": -6.5}, {"order": "parallel spins", "energy_meV_per_magnetic_atom": 0}, {"order": "spins opposed in all of the Ti1–Ti1 pairs at 2.82 Å and none of the Ti1–Ti2 pairs at 3.86 Å (0.2 μB on only 1/5 of the Ti)", "energy_meV_per_magnetic_atom": 99}]}, "structure": {"cell": {"a": 2.835, "c": 19.549}, "sites": [["Ti", "1a", 0, 0, 0], ["Ti", "2g", 0, 0, 0.1957], ["Ti", "2g", 0, 0, 0.3914], ["Ag", "1d", 0.5, 0.5, 0.5], ["Zn", "2h", 0.5, 0.5, 0.098], ["Zn", "2h", 0.5, 0.5, 0.2944]], "relaxed_in": "r²SCAN", "starting_structure": "a calculated one from the Alexandria database"}, "ground_state": {"method": "r²SCAN", "program": "dft", "energy_above_hull_meV_per_atom": 23}, "notes_on_the_results": {"notes": ["By their coarse meshes of k-points, the list's energies can be several meV off.", "The crystal's relaxation moved far from the starting structure.", "The magnetic order is undecided, since the lowest states are too close to rank with confidence. One of them has a net moment of 0.9 μB per formula unit, and the values are for another. Spins are parallel out to 2.83 Å, and opposed in all of the Ti1–Ti2 pairs at 3.82 Å and in all of the Ti2–Ti3 pairs at 3.83 Å. The spins form alternating (001) layers, 3.8 to 4.2 Å apart.", "This is the lowest state found from 31 collinear starts. The list's distances and energies, per Ti, are from rougher runs with fewer k-points, on the structure relaxed from parallel spins. With the two compared states relaxed and with the full k-points, this state lies 8.5 meV per Ti below parallel spins. The list leaves out further states, from −5.7 up."]}}